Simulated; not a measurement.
{"formula": "Sr2Pd4P3", "space_group": "I-4m2", "property": "Bader charges", "method": {"name": "r²SCAN, with Bader's analysis of the density", "program": "our DFT code", "known_error": "In our tests on over 100 crystals, our DFT code's and VASP's mean charges of an element differed by 0.01 e in the median, and by about 0.3 e at most, in perchlorates, where our DFT code's match a calculation with all the electrons."}, "notes": ["Sites are numbered by element in the order of the structure's list, and are given only where an element's atoms differ by 0.05 e or more.", "A Bader charge is not an oxidation state: in a salt it's usually smaller, and in an alloy it also counts how the atoms share the space.", "Our own script averages the atoms' charges, and gives any maximum of the density on a bond between two like atoms of a non-metal or metalloid to those atoms.", "Electrons between the atoms, as in an electride, count as an atom's unless the density has a maximum there."], "structure": {"cell": {"a": 4.22, "c": 19.248}, "sites": [["Sr", "4e", 0, 0, 0.1286], ["Pd", "4e", 0, 0, 0.3032], ["Pd", "4f", 0, 0.5, 0.4996], ["P", "2c", 0, 0.5, 0.25], ["P", "4e", 0, 0, 0.4286]], "relaxed_in": "r²SCAN", "starting_structure": "a calculated one, made by putting other elements into a structure from the Materials Project or the Crystallography Open Database and relaxing it with the learned potential PET-OMat"}, "values": {"mean_charges_e": {"Sr": 1.42, "Pd": -0.3, "P": -0.55}, "charges_of_unlike_sites_e": {"Pd1": -0.4, "Pd2": -0.2}, "mean_basin_volumes_Å3": {"Sr": 17.1, "Pd": 20.4, "P": 18.4}}, "ground_state": {"method": "r²SCAN", "program": "our DFT code", "energy_above_hull_meV_per_atom": 0, "magnetic_order": "none"}, "run_times": {"this_property": ["Our DFT code, r²SCAN single point with Bader charges (9 atoms, 576 k-points): 34 s on 4 vCPUs (AMD EPYC)."]}}